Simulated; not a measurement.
{"formula": "CaAgTeBr", "space_group": "R-3m", "property": "spin–orbit splittings at the band edges", "method": {"name": "r²SCAN with spin–orbit coupling", "program": "dft", "known_error": "In our tests on 11 semiconductors with no atom heavier than tellurium, r²SCAN's split-off energies were typically 5% under the measured ones (in Carrier and Wei, arXiv:cond-mat/0403409), while its gaps are usually too narrow, and its spin splittings have had only one test against measurement (Sakano et al., arXiv:1205.3005)."}, "notes": ["The bands, and so the gap, were made self-consistent with spin–orbit coupling, with no atom moved.", "The crystal has an inversion, which with time reversal keeps every level twofold, so no band's spins are split.", "The remaining notes are on the crystal's structure and ground state.", "r²SCAN+rVV10 puts Cu's and Ag's filled d levels too high, so such a compound's gap is typically 0.6 to 1.1 eV too narrow, and can close.", "With spin–orbit coupling a gap in r²SCAN+rVV10 is usually too narrow, so it needn't be nearer the real one than the gap without."], "structure": {"cell": {"a": 4.47, "c": 40.313}, "sites": [["Ag", "6c", 0, 0, 0.1862], ["Ca", "6c", 0, 0, 0.4043], ["Te", "6c", 0, 0, 0.1158], ["Br", "6c", 0, 0, 0.2973]], "relaxed_in": "r²SCAN+rVV10", "starting_structure": "a calculated one from the Alexandria database"}, "values": {"r²SCAN_gap_without_the_coupling_eV": 2.25, "r²SCAN_gap_with_the_coupling_eV": 2.04, "valence_top_at": "Γ", "conduction_bottom_at": "Γ", "valence_spin_splitting_meV": 0, "valence_spin_splitting_coefficient_α_eV_Å": 0, "conduction_spin_splitting_meV": 0, "conduction_spin_splitting_coefficient_α_eV_Å": 0}, "ground_state": {"method": "r²SCAN+rVV10", "program": "dft", "energy_above_hull_meV_per_atom": 30, "magnetic_order": "none"}, "notes_on_the_results": {"notes": ["Without the coupling, neither edge is a threefold level that lies clear of the other bands, so no split-off energy is given."]}, "run_times": {"this_property": ["r²SCAN single point, 2 runs (8 atoms): 6 s (49 k-points) and 8 s (169 k-points) on 4 vCPUs (Intel Xeon).", "r²SCAN single point with band energies, 2 runs (8 atoms, 49 k-points): 7 s (bands at 7 k-points) and 12 s (bands at 41 k-points) on 4 vCPUs (Intel Xeon).", "r²SCAN+SOC single point with band energies (8 atoms, 49 k-points, with a search for the band edges over many further k-points): 9 s on 16 vCPUs (AMD EPYC).", "Together these used 4.6 vCPU-minutes."]}}